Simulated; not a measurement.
{"formula": "LaTiO3", "space_group": "Pm-3m", "property": "surface energy and work function", "of": {"face": "(2 1 1)", "termination": "half a plane of O, with LaTiO at 0.80 Å beneath it as cut"}, "method": {"name": "r²SCAN on a slab", "program": "dft", "known_error": "In our r²SCAN tests, work functions were 0.2 eV too low on average and up to 0.7 (37 faces of 16 crystals), and five elements' mean surface energies within 21% of measurement; compounds' are untested."}, "notes": ["The surface stress is rough: in our test on one face of a metal, it went from 0.8 to 1.9 N/m with the mesh and the thickness.", "The cut leaves half of one plane on each side, and a face that ends in a whole plane can have very different values.", "The cut breaks 26.4 La–O (2.78 Å) and 10.6 Ti–O (1.97 Å) bonds per nm², for the two new faces together.", "The slab's atoms weren't shaken in DFT, so any distortion that orders the orbitals at the face may have been missed. In our tests with a U on six faces whose ions have a choice of orbitals, shaking lowered two surface energies, by 12 and 23%.", "The slab is bare and stoichiometric. A learned potential (PET-OMat) chose its cut and starting positions, from which r²SCAN relaxed it, with its middle held. A reconstruction may have been missed, and no other thickness was tried.", "The remaining notes are on the crystal's structure and ground state.", "A real form can lie above another if it is made at high pressure or temperature. DFT can also misrank two forms, as r²SCAN puts rutile above anatase, and hcp Co above bcc."], "caution": "Some of these results are doubtful; see the notes after them.", "structure": {"cell": {"a": 3.933}, "sites": [["La", "1a", 0, 0, 0], ["Ti", "1b", 0.5, 0.5, 0.5], ["O", "3c", 0, 0.5, 0.5]], "relaxed_in": "r²SCAN", "starting_structure": "a calculated one from the Materials Project", "slab": {"atoms": 35, "thickness_A": 11.2, "surface_cell": {"a": 5.56, "b": 6.81, "gamma": 90.0}}}, "values": {"surface_energy_J_per_m2": 1.48, "work_function_eV": 3.0, "tensile_surface_stress_averaged_over_directions_N_per_m": 1.3, "outer_atoms_move_out_from_slab_middle_A": {"O": 0.33}}, "ground_state": {"method": "r²SCAN", "program": "dft", "energy_above_hull_meV_per_atom": 42, "magnetic_order": "none"}, "notes_on_the_results": {"notes": ["Relaxing moves O atoms by up to 1.3 Å, so the values are of a face that has rearranged, and may no longer end as it was cut.", "Relaxed in a learned potential, the crystal itself gains a little by distorting, which may have lowered this surface energy by up to 0.10 J/m².", "In r²SCAN+U (U = 1.4 eV on Ti) the crystal is a metal. Here it's relaxed and cut without the U, which our slabs keep only for closed shells, or for magnets with a clear gap. The slab's d or f electrons may still have settled in other orbitals than the crystal's, which isn't checked directly.", "The remaining notes are on the crystal's structure and ground state.", "The crystal lies 42 meV per atom above another structure of this formula, a measured one (COD 1532652) in space group Pnma."]}, "run_times": {"this_property": ["The learned potential PET-OMat, first guess at the structure, which DFT may not use (5 atoms): 9 s on 4 vCPUs (Intel Xeon).", "The learned potential PET-OMat, screening and relaxations of candidate slabs, 4 runs (at most 112 atoms): from 70 s (1 face) to 4.2 min (7 faces) on 16 vCPUs, summing to 8.9 min.", "r²SCAN relaxation in a fixed cell, 7 runs (cell with vacuum): from 94 s (30 atoms, 50 k-points, 9 steps) to 3.2 min (35 atoms, 42 k-points, 14 steps) on 16 vCPUs (AMD EPYC), summing to 15 min.", "r²SCAN single point, 9 runs: from 46 s (10 atoms, 1,855 k-points) to 2.0 min (90 atoms, 35 k-points, cell with vacuum) on 16 vCPUs (AMD EPYC), summing to 12 min.", "r²SCAN single point, 3 runs (5 atoms): from 31 s (3,710 k-points) to 45 s (3,280 k-points) on 4 vCPUs (AMD EPYC), summing to 1.9 min.", "Together these used 9.8 vCPU-hours.", "These runs were for 7 cuts of its faces together."]}}